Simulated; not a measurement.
{"property": "adsorption energy", "adsorbate": "SiH3Cl", "adsorbate_name": "chlorosilane", "adsorbate_formula": "H3ClSi", "surface": "Ru(0001), with a quarter layer of O in hcp hollows (2×2)", "series": ["Adsorption of the chlorosilanes on Ru(0001), with a quarter layer of O in hcp hollows (2×2), changing the number of Cl", "Adsorption of SiH3Cl on the metals, nitrides and oxides that meet in selective deposition, changing the surface", "Adsorption of SiH3Cl on Ru(0001), changing how the surface is ended"], "definition": "The energy of the slab with one adsorbate, less those of the relaxed clean slab and the free adsorbate, so that a negative one means binding. It has no zero-point, thermal or spin–orbit term.", "method": "Plane-wave PAW DFT, with a dipole correction and Gaussian smearing of 0.2 eV, extrapolated to none. r²SCAN+rVV10 relaxed the slabs at a cutoff of 570 eV with a shifted 2×2 mesh, and their energies are single points with a shifted 3×3 mesh. rev-vdW-DF2, vdW-DF2 and RPBE each relaxed the lowest structure and its references again, with no search of its own (so a looser form may be lower in it) and with the slab scaled to its own lattice, at 510 eV (570 for vdW-DF2). The free adsorbate is in a box, at Γ with 0.01 eV of smearing. The DFT code's cutoffs are the middle of a smooth edge, and its single points have its search for lower electronic states. The slab's runs have no spin.", "slab": "The slab was cut from the bulk crystal, with 4 atomic layers. The lowest 2 are held at the bulk's places. Its cell has 64 Ru and 4 O, and one adsorbate on one side, which is 0.99 per nm².", "search": "The learned potential PET-MAD with D3 and another learned potential proposed poses from 208 starts and 48 further moves. DFT took a few steps in 17 trials, and went on to relax 6. The search was for the whole molecule, and didn't look for its reactions, whose products may lie much lower. Starts were put in contact, so a barrier may lie between the gas and a structure here.", "known_errors": "This sort of face wasn't checked against measurements. On others r²SCAN+rVV10 mostly bound small adsorbates too strongly, with mean errors of 23% for atoms, radicals and CO on bare metals, 31% for other molecules there and 41% on bare conducting compounds. Against the RPA on its own structures, on Cu, Ru, Mo and TiN, r²SCAN+rVV10 bound molecules more strongly by 0.42 eV on average (44%, in 38 cases), and atoms and radicals by 0.45 eV (12%, in 17). rev-vdW-DF2 did so by 21% and 13%. In 70 random cases, two searches that were at least as thorough as this one differed by over 0.05 eV in five (by up to 1.2 eV, or about 50%), and in a sixth only one of them found a minimum with the molecule whole. So a lower structure is missed in a few per cent or more. In 25 cases, 1.3 to 2 times the area moved the energy by 0.02 eV on average (1%), and 0.19 at most. On ten metallic faces two more held layers moved CO's and O's energies by 0.06 eV on average (2%), and by 0.13 at most.", "adsorption_energy_eV": {"r²SCAN+rVV10": -0.82, "rev-vdW-DF2": -0.68, "vdW-DF2": -0.49, "RPBE": -0.03}, "agreement": "The 4 functionals agree on the sign. They span 0.79 eV, or 96% of r²SCAN+rVV10's value.", "lower_product_from_another_start": {"about": "So in r²SCAN+rVV10 the whole adsorbate is at best metastable. The barrier to this wasn't calculated and may be high, and other products may lie lower.", "binding": "It is split into ClHSi (bonded to the surface's O and Ru) and 2 × H (bonded to the surface's Ru). Within the adsorbate 2 Si–H bonds opened. Within the slab 2 Ru–O bonds opened.", "energy_from_the_same_zero_eV": {"r²SCAN+rVV10": -2.78, "rev-vdW-DF2": -2.49, "vdW-DF2": -1.24, "RPBE": -1.55}}, "in_r²SCAN+rVV10": {"geometry": {"about": "A bond here is a distance within 0.4 Å of the sum of two covalent radii, or 0.3 Å with H.", "binding": "Its Cl is bonded to 1 Ru of the surface.", "bonds_to_the_surface": {"adsorbate Cl (which had bonds to 1 Si) to surface Ru": {"ang": [2.57], "bond_index_ICOBI": [0.21]}}, "height_of_its_lowest_Cl_over_the_outermost_O_ang": 1.39, "its_most_changed_bonds_free_and_adsorbed_ang": {"Si–Cl": [[2.053, 2.108]], "Si–H": [[1.477, 1.473], [1.477, 1.473], [1.477, 1.479]]}, "largest_move_in_the_slab_but_for_H_ang": {"Ru": 0.05}, "shortest_distance_to_its_periodic_images_ang": 7.96}, "parts_of_the_energy_eV": {"straining_the_slab": 0.03, "straining_the_adsorbate": 0.04, "joining_the_two_in_those_shapes": -0.89}, "rVV10's_term_within_the_whole_eV": -0.35, "bader_charges_e": {"net_on_the_adsorbate's_atoms": 0.06, "at_its_closest_bonds_before_and_after": {"adsorbate Cl (which had bonds to 1 Si)": [-0.79, -0.73], "surface Ru": [-0.01, 0.06]}}, "dipole_of_the_free_adsorbate_debye": 1.23, "work_function_clean_and_covered_eV": [5.29, 4.56], "d_band_centre_of_the_clean_site_from_the_fermi_level_eV": {"Ru": -1.64}, "vibrations": {"about": "Harmonic and unscaled. The slab is fixed but for atoms bonded to the adsorbate (unless 6.5 or more times as heavy as their partner), so some modes are partly the slab's. The zero-point change is with all of it fixed. The adsorbed list has only modes with over 12% of their kinetic energy on the adsorbate. Modes against the surface are rough, and those under 100 cm⁻¹ aren't listed.", "free_per_cm": [2257, 2256, 2244, 952, 952, 946, 660, 660, 545], "adsorbed_per_cm": [2289, 2273, 2241, 934, 911, 895, 624, 621, 477, 203, 142, 126, 102], "change_of_zero_point_energy_on_adsorption_eV": 0.02}, "structure": {"about": "In Å, from the slab's nearest atom, with z along the outward normal.", "cell_ang": [[10.788, 0.0, 0.0], [-5.394, 9.343, 0.0], [0.0, 0.0, 24.0]], "adsorbate": ["Si -1.50 0.87 3.54", "H -2.74 0.17 3.15", "H -1.18 0.67 4.97", "H -1.50 2.29 3.16", "Cl 0.12 -0.07 2.56"], "nearest_atoms_of_the_slab": ["Ru 0.00 0.00 0.00", "O 0.02 3.11 1.18", "O -2.68 -1.57 1.18", "Ru -2.70 0.08 0.04", "Ru -1.42 2.30 0.04", "O 2.71 -1.56 1.18", "Ru 1.28 -2.39 0.04", "Ru 2.71 0.08 0.04", "Ru -1.26 -2.40 0.04", "Ru 1.45 2.29 0.04"]}}, "as_the_other_functionals_relaxed_it": {"rev-vdW-DF2": {"lattice_longer_by_percent": 0.5, "bond_from_its_Cl_to_Ru_ang": 2.57}, "vdW-DF2": {"lattice_longer_by_percent": 3.6, "bond_from_its_Cl_to_Ru_ang": 2.85}, "RPBE": {"lattice_longer_by_percent": 1.4, "binding": "No atom of it is within bonding distance of the surface, and it has no ordinary hydrogen bond.", "distance_from_its_Cl_to_Ru_ang": 4.92}}, "orbital_levels_from_the_vacuum_eV": {"about": "An empty level within 1.2 eV of the vacuum is left out.", "r²SCAN+rVV10": {"free_adsorbate": {"highest_filled": -8.0}}}, "runs_below": "They are those on the slab with its adsorbate, and any that ran out of memory. The references' had like inputs, and are left out with their warnings. The first steps were stopped after six on purpose, which the DFT code can call a failure.", "run_times": ["relaxations with a learned potential, and not DFT (73 atoms): 22 s on one shared H100.", "search for poses with the learned potential PET-MAD-S 1.6.0 and D3 (73 atoms): 1,018 s on 16 vCPUs (AMD EPYC).", "r²SCAN+rVV10 first steps from several poses in the DFT code, 5 runs (73 atoms): 317 to 870 s each on 8 vCPUs (AMD EPYC, Intel Xeon).", "r²SCAN+rVV10 relaxation, 4 runs (73 atoms): 107 to 900 s each on 8 vCPUs (AMD EPYC, Intel Xeon).", "r²SCAN+rVV10 forces at displaced structures, for vibrations, in the DFT code (73 atoms): 2,578 s on 8 vCPUs (AMD EPYC).", "r²SCAN+rVV10 single point, 4 runs (73 atoms): 284 to 1,910 s each on 8 vCPUs (AMD EPYC, Intel Xeon).", "rev-vdW-DF2 relaxation, 2 runs (73 atoms): 141 to 307 s each on 8 vCPUs (Intel Xeon).", "rev-vdW-DF2 single point, 2 runs (73 atoms): 92 to 170 s each on 8 vCPUs (AMD EPYC, Intel Xeon).", "vdW-DF2 relaxation, 2 runs (73 atoms): 111 to 190 s each on 8 vCPUs (AMD EPYC).", "vdW-DF2 single point, 2 runs (73 atoms): 139 to 367 s each on 8 vCPUs (Intel Xeon).", "RPBE relaxation, 2 runs (73 atoms): 129 to 266 s each on 8 vCPUs (AMD EPYC).", "RPBE single point, 2 runs (73 atoms): 86 to 108 s each on 8 vCPUs (AMD EPYC, Intel Xeon)."]}